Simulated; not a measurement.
{"material": "Al0.67Sc0.33N with Ca on 8.33% of the cation sites and O on 8.33% of the anion sites, stress-free", "wanted": "its permittivity, stiffness and piezoelectric constants", "series": ["Wurtzites with 4 Ca on cation sites and 4 O on anion sites, in a cell of 48 formula units, stress-free: the host changes", "Al0.67Sc0.33N with 4 X on cation sites and 4 O on anion sites, in a cell of 48 formula units, stress-free: the element X changes", "Al0.67Sc0.33N with n Ca on cation sites and n O on anion sites, in a cell of 48 formula units, stress-free: the number n changes"], "method": "Plane-wave PAW DFT in our DFT code, at 0 K, in a neutral periodic cell of 48 formula units, Al28Sc16Ca4N44O4, with a smooth cutoff centred at 570 eV (510 in HSE06). Structures were searched with the learned potential PET-MAD, and relaxed on the forces of r²SCAN+rVV10. The cations are in one fixed quasi-random arrangement. Vacancies and guest anions are on the lowest sites that a search of the stress-free phase found. The cell's a and c are relaxed, and it keeps its hexagonal shape. Values in r²SCAN, PBEsol, LDA and HSE06 are each relaxed again in that functional, on its own lattice. Gaps are between the last filled and the first empty level on four k-points that include Γ, after a search for lower electronic states. Optical permittivities and Born charges are by perturbation theory, on k-points that our DFT code refines. The ions' harmonic response, the stiffness and the Berry phases are by finite differences on the k-point (¼, ¼, ¼), and in HSE06 on those four points.", "definitions": "Permittivities are relative and at fixed strain, stiffnesses are at fixed field, and piezoelectric constants are the proper ones. All are those of one domain, with no part from moving walls, hopping defects or a change of phase. Axis 3 is c, from a cation to the anion that it bonds along c, and the tensors are averaged about it. d33f = e33/C33 and e31f = e31 − e33·C13/C33 are a clamped film's, kt² = e33²/(e33² + ε₀·ε33·C33), and the sound speed is the longitudinal one at open circuit. The effective polar frequency is that at which one vibration with all the Born charges' strength would give the ions' part of the permittivity. The shifts are means along axis 3, for a field or a strain along it, and linearity is tested only there. Coordinations are Hoppe's effective ones.", "known_errors": ["Mean errors of r²SCAN+rVV10 against measurements at room temperature, with marks that were set beforehand: undoped wurtzites' stiffness, 5% on 15 values (mark 10%); undoped wurtzites' piezoelectric constants, 17% on 6 values (mark 20%); undoped wurtzites' static permittivity, 8% on 5 values (mark 15%); AlScN's stiffness, 5% on 14 values (mark 10%) and 8% on 6 changes with doping (mark 50%); AlScN's piezoelectric constants e, 10% on 11 values (mark 20%) and 22% on 2 changes with doping (mark 50%); AlScN's piezoelectric constants d, 13% on 7 values (mark 30%); d33 in wurtzite alloys other than AlScN, 57% on 4 values (mark 30%), which misses; their gain in d33, 37% on 6 changes with doping (mark 50%); AlN alloys' coupling, 36% on 7 values (mark 30%) and 65% on 2 changes with doping (mark 50%), which misses; AlN alloys' sound speed, 6% on 5 values (mark 7%) and 20% on 3 changes with doping (mark 50%); AlN alloys' static permittivity, 19% on 8 values (mark 20%); wurtzites' optical permittivity, 12% on 11 values (mark 10%) and 37% on 5 changes with doping (mark 50%), which misses.", "For AlN and its alloys alone, the sizes were off by these amounts: static permittivity −35 to +15% (9 values); constants e −13 to +24% (14 values); constants d −22 to +28% (9 values); coupling −4 to +94% (7 values); stiffness −16 to +14% (19 values); optical permittivity −6 to −3% (3 values).", "Most alloys' measured values are films' or resonators', and laboratories differ by up to about half, so that error may not all be the method's. Strained films, GaN's piezoelectric constants and hosts other than AlN, GaN and ZnO weren't checked against measurements.", "Against denser k-meshes, in three alloys, the semilocal permittivities, stiffnesses and e33 moved by 0.2% at most, and the shears' e by under 2%.", "In 8 polar cells VASP, along our DFT code's patterns of shifts, differed on average by 12.6% in the ions' part of ε33, 1.2% in e33 and 0.3% in C33.", "In 12 nitride alloys, the standard deviation between two or three quasi-random arrangements was 0 to 8% in e33, 1 to 12% in d33f and 0 to 5% in ε33."], "phases": {"wurtzite": {"static_permittivity_33": {"r²SCAN+rVV10": 12.98, "r²SCAN": 13.01, "PBEsol": 14.03, "LDA": 13.81, "HSE06": 12.86}, "static_permittivity_11": {"r²SCAN+rVV10": 9.68, "r²SCAN": 9.72, "PBEsol": 10.24, "LDA": 10.04, "HSE06": 9.46}, "optical_permittivity_33": {"r²SCAN+rVV10": 5.09, "r²SCAN": 5.06, "PBEsol": 5.58, "LDA": 5.54, "HSE06": 4.82}, "optical_permittivity_11": {"r²SCAN+rVV10": 4.94, "r²SCAN": 4.92, "PBEsol": 5.38, "LDA": 5.34, "HSE06": 4.68}, "e33_C_per_m2": {"r²SCAN+rVV10": 2.39, "r²SCAN": 2.31, "PBEsol": 2.55, "LDA": 2.7, "HSE06": 2.39}, "e31_C_per_m2": {"r²SCAN+rVV10": -0.72, "r²SCAN": -0.69, "PBEsol": -0.74, "LDA": -0.78, "HSE06": -0.71}, "e15_C_per_m2": {"r²SCAN+rVV10": -0.32, "r²SCAN": -0.3, "PBEsol": -0.31, "LDA": -0.33, "HSE06": -0.3}, "d33_pm_per_V": {"r²SCAN+rVV10": 24.3, "r²SCAN": 22.3, "PBEsol": 31.7, "LDA": 35.3, "HSE06": 23.9}, "d31_pm_per_V": {"r²SCAN+rVV10": -9.3, "r²SCAN": -8.5, "PBEsol": -12.0, "LDA": -13.3, "HSE06": -9.1}, "d15_pm_per_V": {"r²SCAN+rVV10": -3.5, "r²SCAN": -3.4, "PBEsol": -3.7, "LDA": -3.6, "HSE06": -3.3}, "d33f_pm_per_V": {"r²SCAN+rVV10": 12.11, "r²SCAN": 11.58, "PBEsol": 14.51, "LDA": 15.06, "HSE06": 12.17}, "e31f_C_per_m2": {"r²SCAN+rVV10": -2.28, "r²SCAN": -2.14, "PBEsol": -2.58, "LDA": -2.84, "HSE06": -2.26}, "thickness_coupling_kt2_percent": {"r²SCAN+rVV10": 20.1, "r²SCAN": 18.9, "PBEsol": 23.0, "LDA": 24.9, "HSE06": 20.4}, "C33_GPa": {"r²SCAN+rVV10": 198, "r²SCAN": 200, "PBEsol": 176, "LDA": 179, "HSE06": 197}, "C11_GPa": {"r²SCAN+rVV10": 268, "r²SCAN": 267, "PBEsol": 255, "LDA": 268, "HSE06": 271}, "C12_GPa": {"r²SCAN+rVV10": 146, "r²SCAN": 142, "PBEsol": 142, "LDA": 153, "HSE06": 143}, "C13_GPa": {"r²SCAN+rVV10": 129, "r²SCAN": 125, "PBEsol": 127, "LDA": 136, "HSE06": 127}, "C44_GPa": {"r²SCAN+rVV10": 90, "r²SCAN": 90, "PBEsol": 86, "LDA": 90, "HSE06": 93}, "sound_speed_along_c_km_per_s": {"r²SCAN+rVV10": 8.6, "r²SCAN": 8.59, "PBEsol": 8.25, "LDA": 8.33, "HSE06": 8.59}, "gap_eV": {"r²SCAN+rVV10": 3.4, "r²SCAN": 3.43, "PBEsol": 2.99, "LDA": 2.95, "HSE06": 4.34}, "lattice_constants_A": {"r²SCAN+rVV10": [3.314, 5.026], "r²SCAN": [3.317, 5.045], "PBEsol": [3.32, 5.003], "LDA": [3.296, 4.944], "HSE06": [3.316, 5.029]}, "what_explains_them_in_r²SCAN+rVV10": {"c_over_a": 1.517, "mean_u": 0.3989, "least_and_most_buckling_of_a_column_A": [0.22, 0.65], "volume_per_cation_site_A3": 23.91, "density_g_per_cm3": 3.351, "by_element": {"Al": {"coordination": 4.0, "bond_A": 1.908, "bader_charge_e": 2.49, "born_charge_11_33_e": [2.64, 2.72], "shift_against_N_pm_per_MV_per_cm": 0.28, "shift_against_N_pm_per_percent_of_strain": 1.06}, "Sc": {"coordination": 4.0, "bond_A": 2.08, "bader_charge_e": 1.89, "born_charge_11_33_e": [3.01, 3.21], "shift_against_N_pm_per_MV_per_cm": 0.48, "shift_against_N_pm_per_percent_of_strain": 2.12}, "Ca": {"coordination": 4.2, "bond_A": 2.255, "bader_charge_e": 1.46, "born_charge_11_33_e": [2.29, 2.38], "shift_against_N_pm_per_MV_per_cm": 0.43, "shift_against_N_pm_per_percent_of_strain": 2.09}, "N": {"coordination": 3.7, "bond_A": 1.96, "bader_charge_e": -2.26, "born_charge_11_33_e": [-2.78, -2.88]}, "O": {"coordination": 3.2, "bond_A": 1.973, "bader_charge_e": -1.55, "born_charge_11_33_e": [-2.27, -2.55], "shift_against_N_pm_per_MV_per_cm": 0.09, "shift_against_N_pm_per_percent_of_strain": 0.28}}, "largest_shear_stress_that_the_held_shape_leaves_GPa": 0.6, "vacancies'_and_guest_anions'_sites": [{"what": "O", "bonded_sites": ["Al", "Al", "Ca", "Ca"], "nearest_dopant_A": 2.0}, {"what": "O", "bonded_sites": ["Ca", "Sc", "Sc", "Sc"], "nearest_dopant_A": 2.0}, {"what": "O", "bonded_sites": ["Al", "Ca", "Ca", "Sc"], "nearest_dopant_A": 1.9}, {"what": "O", "bonded_sites": ["Al", "Ca", "Sc", "Sc"], "nearest_dopant_A": 2.0}], "effective_polar_frequency_11_33_per_cm": [578, 467], "ions'_part_of_the_permittivity_33": {"linear": 7.9, "between fields of ±1 MV/cm": 7.89}, "with_the_ions_clamped": {"e33_C_per_m2": -0.46, "C33_GPa": 342}, "ions'_part_of_e33_C_per_m2": {"linear": 2.86, "between strains of ±0.5%": 2.86}}}}, "changes": {"from": "AlN with Sc on 33.3% of the cation sites, stress-free", "the wurtzite phase's static permittivity along c": {"r²SCAN+rVV10": 0.05, "r²SCAN": 0.12, "PBEsol": 0.12, "LDA": 0.05, "HSE06": 0.08, "methods_agree_on_the_sign": "too close to tell"}, "the wurtzite phase's e33, in C/m²": {"r²SCAN+rVV10": -0.13, "r²SCAN": -0.1, "PBEsol": -0.14, "LDA": -0.15, "HSE06": -0.14, "methods_agree_on_the_sign": "yes"}, "the wurtzite phase's d33 with its plane clamped, in pm/V": {"r²SCAN+rVV10": 0.05, "r²SCAN": 0.26, "PBEsol": -0.01, "LDA": -0.23, "HSE06": 0.0, "methods_agree_on_the_sign": "no"}, "the wurtzite phase's thickness coupling kt², in %": {"r²SCAN+rVV10": -0.9, "r²SCAN": -0.4, "PBEsol": -1.0, "LDA": -1.5, "HSE06": -1.0, "methods_agree_on_the_sign": "yes"}, "the wurtzite phase's C33, in GPa": {"r²SCAN+rVV10": -11, "r²SCAN": -13, "PBEsol": -9, "LDA": -8, "HSE06": -11, "methods_agree_on_the_sign": "yes"}}, "r²SCAN+rVV10_structure_of_the_wurtzite_phase": {"cell_A": [[9.942, 0.0, 0.0], [0.0, 11.48, 0.0], [0.0, 0.0, 10.053]], "fractional_positions": {"Al": "0.9987 0.0077 0.0020; 0.1641 0.2389 0.0112; 0.9964 0.1559 0.2531; 0.9936 0.0028 0.5022; 0.1541 0.2469 0.5024; 0.9970 0.1527 0.7518; 0.1599 0.9262 0.2539; 0.9964 0.5023 0.5057; 0.9954 0.6753 0.7470; 0.1607 0.9212 0.7518; 0.3351 0.1687 0.2641; 0.5101 0.4084 0.2663; 0.5108 0.2453 0.5009; 0.3377 0.4939 0.0234; 0.5002 0.7578 0.0013; 0.5084 0.9234 0.2582; 0.5126 0.7566 0.5030; 0.4992 0.9158 0.7460; 0.8379 0.2341 0.0050; 0.6658 0.1617 0.2554; 0.6709 0.9986 0.5054; 0.8337 0.2348 0.5068; 0.6728 0.1571 0.7479; 0.8284 0.9309 0.2568; 0.6732 0.5079 0.5113; 0.8312 0.7546 0.5154; 0.6671 0.6816 0.7521; 0.8360 0.9251 0.7471", "Sc": "0.1624 0.4016 0.2400; 0.9980 0.4903 0.0075; 0.1654 0.7548 0.9834; 0.1631 0.7569 0.5078; 0.3255 0.9993 0.0100; 0.4935 0.2520 0.9959; 0.3341 0.9985 0.4804; 0.3296 0.1572 0.7347; 0.5020 0.4157 0.7266; 0.3392 0.6803 0.2361; 0.3353 0.5012 0.4691; 0.3475 0.6716 0.7511; 0.6633 0.0018 0.9908; 0.8248 0.4024 0.2661; 0.8329 0.7656 0.9818; 0.6651 0.6712 0.2484", "Ca": "0.1761 0.4122 0.7592; 0.9932 0.6788 0.2513; 0.8380 0.4028 0.7317; 0.6634 0.4999 0.9813", "N": "0.9940 0.9982 0.1936; 0.1647 0.2220 0.2001; 0.9946 0.1625 0.4406; 0.1493 0.4112 0.4581; 0.0000 0.9942 0.6899; 0.1479 0.2299 0.6862; 0.0019 0.1664 0.9457; 0.1772 0.4059 0.9980; 0.9877 0.4896 0.2058; 0.1759 0.7760 0.1879; 0.9865 0.6652 0.4763; 0.1464 0.9254 0.4396; 0.1612 0.7557 0.7212; 0.9931 0.6593 0.9380; 0.1507 0.9305 0.9383; 0.3377 0.0043 0.2284; 0.5013 0.2475 0.2113; 0.3335 0.1837 0.4549; 0.5204 0.4099 0.4608; 0.3304 0.9802 0.6907; 0.5171 0.2369 0.6892; 0.3197 0.1667 0.9438; 0.4669 0.4158 0.9277; 0.3494 0.4918 0.2222; 0.5072 0.7723 0.1881; 0.3478 0.6832 0.4501; 0.5207 0.9134 0.4447; 0.5146 0.7611 0.6896; 0.3466 0.6562 0.9678; 0.4883 0.9105 0.9344; 0.6654 0.0042 0.2015; 0.8319 0.2284 0.1938; 0.6694 0.1606 0.4449; 0.8338 0.4113 0.4804; 0.6647 0.9952 0.6985; 0.8357 0.2116 0.6878; 0.6753 0.1744 0.9369; 0.6580 0.4951 0.2119; 0.6738 0.6710 0.4562; 0.8329 0.9171 0.4480; 0.6611 0.5247 0.7013; 0.8333 0.7603 0.7073; 0.6569 0.6921 0.9399; 0.8449 0.9371 0.9333", "O": "0.0067 0.5245 0.6923; 0.3405 0.5118 0.6723; 0.8465 0.3852 0.9560; 0.8172 0.7830 0.1886"}}, "run_times": ["one phase's search with PET-MAD, and its r²SCAN+rVV10 relaxations in our DFT code, 2 runs (96 atoms): 956 to 2,737 s each on 8 vCPUs (AMD EPYC).", "r²SCAN+rVV10 relaxations and responses to fields and strains, for 1 phase, in our DFT code (96 atoms): 1,005 s on 16 vCPUs (AMD EPYC).", "the phases relaxed again in r²SCAN, in our DFT code, with steps from PET-MAD (96 atoms): 55 s on 8 vCPUs (AMD EPYC).", "r²SCAN relaxations and responses to fields and strains, for 1 phase, in our DFT code (96 atoms): 589 s on 16 vCPUs (AMD EPYC).", "the phases relaxed again in PBEsol, in our DFT code, with steps from PET-MAD (96 atoms): 65 s on 8 vCPUs (AMD EPYC).", "PBEsol relaxations and responses to fields and strains, for 1 phase, in our DFT code (96 atoms): 377 s on 16 vCPUs (Intel Xeon).", "the phases relaxed again in LDA, in our DFT code, with steps from PET-MAD (96 atoms): 72 s on 8 vCPUs (AMD EPYC).", "LDA relaxations and responses to fields and strains, for 1 phase, in our DFT code (96 atoms): 193 s on 16 vCPUs (AMD EPYC).", "HSE06 relaxations and responses to fields and strains, for 1 phase, in our DFT code (96 atoms): 135 s on one H200."]}